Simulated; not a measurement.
{"series": "Loss of L from GaBr3L as a neutral molecule, in the gas", "what_changes": "the ligand L", "about": "These values are gathered from the members' own records, and the series may have further members that aren't given here. A pair of members is compared in the methods that have both. The methods disagree on it if two put it in opposite orders, each by more than any stated margin, and it's otherwise too close to tell if one is within that margin. Signs are counted likewise. A percentage is null where the mean size is within the margin. Agreement between methods doesn't show that they're right.", "quantities": [{"quantity": "the reaction's enthalpy at 298 K, in kJ/mol", "methods_and_checks": ["Single points, in Gaussian bases, on PBE0-D3(BJ) structures, with shared vibrational and spin–orbit terms. CCSD(T) is in a triple-zeta basis, with MP2's correction to quadruple zeta. A member may never have been made. The check that follows covers only the members that are marked as within it. On 25 measured binding enthalpies of neutral ligands (mostly CO on transition metals, and amines and ethers on group 13), ωB97M-V is off by a mean of 13 kJ/mol (12%), and misses the marks that were set beforehand."], "members": [{"member": "GaBr3(C2H4) (L = C2H4, ethylene)", "note": "It's within the check. In the lowest form found, C2H4 is only loosely held, over 1.3 times the sum of the covalent radii from the centre.", "ωB97M-V": 38.2, "PBE0-D3(BJ)": 40.4, "r²SCAN-D4": 38.2, "ωB97M(2)": 37.5, "CCSD(T)": 36.1}, {"member": "GaBr3(CO) (L = CO, carbonyl)", "note": "It's within the check.", "ωB97M-V": 22.1, "PBE0-D3(BJ)": 27.9, "r²SCAN-D4": 29.2, "ωB97M(2)": 25.2, "CCSD(T)": 23.1}, {"member": "GaBr3(PH3) (L = PH3, phosphine)", "note": "It's within the check.", "ωB97M-V": 58.0, "PBE0-D3(BJ)": 67.8, "r²SCAN-D4": 64.2, "ωB97M(2)": 61.9, "CCSD(T)": 60.9}, {"member": "GaBr3(PMe3) (L = PMe3, trimethylphosphine)", "note": "It's within the check.", "ωB97M-V": 141.3, "PBE0-D3(BJ)": 154.2, "r²SCAN-D4": 149.0, "ωB97M(2)": 145.0, "CCSD(T)": 144.5}, {"member": "GaBr3(AsH3) (L = AsH3, arsine)", "note": "It's within the check.", "ωB97M-V": 44.6, "PBE0-D3(BJ)": 52.6, "r²SCAN-D4": 46.9, "ωB97M(2)": 48.9, "CCSD(T)": 46.5}, {"member": "GaBr3(NH3) (L = NH3, ammine)", "note": "It's within the check.", "ωB97M-V": 118.6, "PBE0-D3(BJ)": 119.3, "r²SCAN-D4": 120.0, "ωB97M(2)": 121.1, "CCSD(T)": 120.8}, {"member": "GaBr3(NH2Me) (L = NH2Me, methylamine)", "note": "It's within the check.", "ωB97M-V": 138.7, "PBE0-D3(BJ)": 138.4, "r²SCAN-D4": 138.8, "ωB97M(2)": 142.3, "CCSD(T)": 143.5}, {"member": "GaBr3(NHMe2) (L = NHMe2, dimethylamine)", "note": "It's within the check.", "ωB97M-V": 148.7, "PBE0-D3(BJ)": 146.4, "r²SCAN-D4": 146.2, "ωB97M(2)": 153.3, "CCSD(T)": 156.2}, {"member": "GaBr3(NMe3) (L = NMe3, trimethylamine)", "note": "It's within the check.", "ωB97M-V": 152.7, "PBE0-D3(BJ)": 148.0, "r²SCAN-D4": 147.1, "ωB97M(2)": 157.9, "CCSD(T)": 161.9}, {"member": "GaBr3(py) (L = py, pyridine)", "note": "It's within the check.", "ωB97M-V": 134.8, "PBE0-D3(BJ)": 134.7, "r²SCAN-D4": 134.6, "ωB97M(2)": 140.2, "CCSD(T)": 140.9}, {"member": "GaBr3(NCMe) (L = NCMe, acetonitrile)", "note": "It's within the check. ", "ωB97M-V": 76.4, "PBE0-D3(BJ)": 76.9, "r²SCAN-D4": 78.5, "ωB97M(2)": 79.4, "CCSD(T)": 78.4}, {"member": "GaBr3(OH2) (L = OH2, aqua)", "note": "It's within the check.", "ωB97M-V": 72.0, "PBE0-D3(BJ)": 69.1, "r²SCAN-D4": 73.2, "ωB97M(2)": 71.8, "CCSD(T)": 70.3}, {"member": "GaBr3(OMe2) (L = OMe2, dimethyl ether)", "note": "It's within the check.", "ωB97M-V": 94.4, "PBE0-D3(BJ)": 87.2, "r²SCAN-D4": 90.2, "ωB97M(2)": 97.1, "CCSD(T)": 99.2}, {"member": "GaBr3(thf) (L = thf, tetrahydrofuran)", "note": "It's within the check.", "ωB97M-V": 110.0, "PBE0-D3(BJ)": 102.3, "r²SCAN-D4": 105.9, "ωB97M(2)": 112.6, "CCSD(T)": 114.7}, {"member": "GaBr3(SMe2) (L = SMe2, dimethyl sulfide)", "note": "It's within the check.", "ωB97M-V": 104.7, "PBE0-D3(BJ)": 110.7, "r²SCAN-D4": 108.5, "ωB97M(2)": 107.5, "CCSD(T)": 107.3}], "agreement": {"margin": 4.0, "all methods": {"on_each_member's_sign": {"agree": 15, "disagree": 0}, "on_each_pair's_order": {"agree": 97, "disagree": 3, "too_close_to_tell": 5}}, "PBE0-D3(BJ) against ωB97M-V": {"on_each_member's_sign": {"agree": 15, "disagree": 0}, "on_each_pair's_order": {"agree": 98, "disagree": 3, "too_close_to_tell": 4}, "mean_difference": 1.38, "mean_absolute_difference_as_percent_of_the_mean_size": 4.9, "mean_absolute_difference_in_changes_between_members_as_percent_of_their_mean_size": 14.0}, "r²SCAN-D4 against ωB97M-V": {"on_each_member's_sign": {"agree": 15, "disagree": 0}, "on_each_pair's_order": {"agree": 99, "disagree": 0, "too_close_to_tell": 6}, "mean_difference": 1.02, "mean_absolute_difference_as_percent_of_the_mean_size": 3.3, "mean_absolute_difference_in_changes_between_members_as_percent_of_their_mean_size": 9.4}, "ωB97M(2) against ωB97M-V": {"on_each_member's_sign": {"agree": 15, "disagree": 0}, "on_each_pair's_order": {"agree": 102, "disagree": 0, "too_close_to_tell": 3}, "mean_difference": 3.1, "mean_absolute_difference_as_percent_of_the_mean_size": 3.3, "mean_absolute_difference_in_changes_between_members_as_percent_of_their_mean_size": 3.7}, "CCSD(T) against ωB97M-V": {"on_each_member's_sign": {"agree": 15, "disagree": 0}, "on_each_pair's_order": {"agree": 101, "disagree": 0, "too_close_to_tell": 4}, "mean_difference": 3.27, "mean_absolute_difference_as_percent_of_the_mean_size": 3.9, "mean_absolute_difference_in_changes_between_members_as_percent_of_their_mean_size": 6.9}}}, {"quantity": "the length of the bond that breaks, in Å", "methods_and_checks": ["Relaxed in PBE0-D3(BJ), in the DFT code. On 33 measured gas-phase bond lengths, PBE0-D3(BJ) is off by a mean of 0.009 Å (0.5%), and passes the marks that were set beforehand."], "members": [{"member": "GaBr3(CO) (L = CO, carbonyl)", "PBE0-D3(BJ)": 2.308}, {"member": "GaBr3(PH3) (L = PH3, phosphine)", "PBE0-D3(BJ)": 2.476}, {"member": "GaBr3(PMe3) (L = PMe3, trimethylphosphine)", "PBE0-D3(BJ)": 2.375}, {"member": "GaBr3(AsH3) (L = AsH3, arsine)", "PBE0-D3(BJ)": 2.591}, {"member": "GaBr3(NH3) (L = NH3, ammine)", "PBE0-D3(BJ)": 2.066}, {"member": "GaBr3(NH2Me) (L = NH2Me, methylamine)", "PBE0-D3(BJ)": 2.055}, {"member": "GaBr3(NHMe2) (L = NHMe2, dimethylamine)", "PBE0-D3(BJ)": 2.059}, {"member": "GaBr3(NMe3) (L = NMe3, trimethylamine)", "PBE0-D3(BJ)": 2.073}, {"member": "GaBr3(py) (L = py, pyridine)", "PBE0-D3(BJ)": 2.043}, {"member": "GaBr3(NCMe) (L = NCMe, acetonitrile)", "PBE0-D3(BJ)": 2.071}, {"member": "GaBr3(OH2) (L = OH2, aqua)", "PBE0-D3(BJ)": 2.095}, {"member": "GaBr3(OMe2) (L = OMe2, dimethyl ether)", "PBE0-D3(BJ)": 2.053}, {"member": "GaBr3(thf) (L = thf, tetrahydrofuran)", "PBE0-D3(BJ)": 2.016}, {"member": "GaBr3(SMe2) (L = SMe2, dimethyl sulfide)", "PBE0-D3(BJ)": 2.415}]}]}